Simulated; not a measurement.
{"material": "amorphous As₄₅S₃₄Se₂₁", "family": "selector and phase-change alloys", "design": {"base": "As", "second": "Se", "second_percent": 21, "third": "S", "third_percent": 34, "fourth": null, "fourth_percent": 0}, "nominal_atomic_percent": {"As": 45.0, "S": 34.0, "Se": 21.0}, "method": "One cell of this glass, which learned potentials quenched from the melt and DFT then relaxed. One cell's values scatter about the glass's. The melts were cooled under a load, which was chosen to bring six trial glasses near their measured densities. So fast a quench leaves more disorder than a real glass has, and the composition may really crystallise or unmix. VASP then calculated the cells in r²SCAN+rVV10 at one k-point, without spin. A learned potential proposes how the ions follow a strain or a field, and directions in which it slides are pinned. That can leave one cell's modulus a fifth too high. The moduli are Voigt's averages, an upper bound. Neighbours are counted within 0.4 Å of the sum of their covalent radii but not across four-membered rings, and their means are over the atoms. The mean bond length averages each kind of bond's median. The formation energy is from the elements' crystals and molecules, with no correction. The electrons' responses are plain r²SCAN's. The spectrum is of independent electrons on a finer mesh, with the empty bands raised by HSE06's shift. Tauc's line is fitted where α is 100,000 to 400,000 per cm. The index is at 1550 nm, from that spectrum alone. The index leaves out the defects' absorption, below the Tauc gap or under 0.25 eV in r²SCAN. A nearly gapless cell's index can be a fifth from the others'.", "check_against_measurements": {"summary": "Against measurements on chalcogenide films and glasses, this method's mean error, and its root-mean-square error in a change, were: density 3% low and 4% (32 cases, and 1 with no value); Young's modulus 14% low and 20% (32 cases); index 7% high and 11% (18 cases); dielectric constant κ 4% high and 24% (8 cases, and 2 with no value); Tauc gap 22% low and 29% (27 cases). Over amorphous materials of all sorts, they were 1% high and 2% for 50 bond lengths, and 1% high and 13% for 53 coordination numbers. Between like materials the Tauc gap did no better than predicting no change. There were too few cases to judge dielectric constant κ. No formation energy or thermal conductivity was compared.", "properties": {"density": {"bar": "met", "least_change_taken_as_resolved": "10%"}, "Young's modulus": {"bar": "missed, with an error in a change of 20%, against a bar of 13% and 44% for predicting no change", "least_change_taken_as_resolved": "22%"}, "refractive index": {"bar": "missed, with an error in a change of 11%, against a bar of 3.5% and 22% for predicting no change", "least_change_taken_as_resolved": "13%"}, "mean bond length": {"bar": "missed, with an error in a change of 2.7% among films, against a bar of 2% and 22% for predicting no change", "least_change_taken_as_resolved": "4%"}, "mean coordination number": {"bar": "missed, with an error in a change of 13% (15% among films), against a bar of 10% and 69% for predicting no change", "least_change_taken_as_resolved": "17%"}}, "failed": {"Tauc gap, between like materials": "an error in a change of 29%, against a bar of 9% and 24% for predicting no change"}}, "atoms_in_the_cell": {"As": 46, "S": 35, "Se": 21}, "density_g_per_cm3": 3.762, "youngs_modulus_gpa": 14.128, "mean_coordination": 2.412, "mean_bond_length_angstrom": 2.354, "formation_energy_ev_per_atom": -0.054, "static_dielectric_constant": 11.181, "refractive_index": 2.732, "tauc_gap_ev": 1.57, "bulk_modulus_gpa": 12.682, "shear_modulus_gpa": 5.375, "electronic_dielectric_constant": 7.196, "hse06_gap_between_levels_at_gamma_ev": 1.435, "failures": [], "structure_from_the_learned_potential": {"cubic_cell_side_angstrom": 14.043, "positions_angstrom": {"As": [[9.311, 5.218, 11.128], [2.139, 0.15, 13.605], [8.305, 13.963, 13.253], [4.482, 6.309, 12.614], [9.713, 13.715, 8.323], [3.022, 12.831, 1.475], [4.561, 9.102, 5.325], [2.245, 2.873, 1.754], [11.595, 5.75, 6.302], [6.752, 0.714, 8.001], [5.916, 13.002, 10.703], [6.783, 9.535, 9.783], [9.673, 0.269, 2.343], [0.739, 6.524, 7.87], [5.079, 3.19, 4.325], [6.126, 6.185, 10.806], [11.201, 6.644, 2.921], [11.845, 10.696, 12.039], [3.695, 5.457, 7.288], [0.693, 1.258, 8.762], [10.828, 9.815, 1.206], [13.312, 11.911, 9.071], [8.477, 4.124, 4.478], [2.143, 10.971, 0.012], [3.38, 8.752, 8.699], [9.411, 8.084, 3.99], [9.388, 5.604, 1.116], [0.798, 2.539, 12.04], [12.279, 12.234, 6.803], [13.021, 8.52, 9.882], [1.589, 5.989, 2.493], [3.742, 10.77, 3.639], [11.813, 1.647, 10.298], [5.442, 1.075, 1.094], [13.105, 0.997, 3.745], [3.715, 8.318, 1.112], [13.067, 6.801, 4.607], [12.26, 3.846, 2.456], [0.168, 11.204, 2.886], [12.461, 8.968, 5.66], [6.767, 12.135, 5.756], [12.148, 4.418, 12.702], [7.694, 4.386, 8.227], [8.264, 12.18, 2.536], [9.951, 11.417, 7.353], [3.525, 0.805, 6.777]], "S": [[10.294, 13.805, 0.225], [7.704, 11.357, 10.715], [2.227, 12.361, 12.279], [2.116, 6.534, 6.036], [1.79, 9.628, 3.333], [2.17, 1.911, 10.387], [10.217, 9.554, 13.114], [8.985, 12.591, 5.628], [5.459, 7.958, 13.79], [13.182, 1.865, 1.649], [7.127, 2.296, 4.292], [11.587, 0.326, 7.184], [8.602, 2.483, 7.671], [11.193, 6.289, 11.844], [6.447, 12.92, 3.649], [7.549, 7.911, 11.293], [10.298, 3.559, 1.315], [5.03, 2.244, 7.639], [13.605, 9.232, 11.973], [1.379, 13.119, 2.974], [14.008, 11.115, 0.639], [13.176, 0.968, 11.964], [1.705, 2.162, 6.946], [11.252, 7.837, 7.229], [12.273, 8.006, 1.532], [6.203, 4.857, 12.66], [5.145, 12.853, 8.674], [10.809, 9.808, 4.384], [9.668, 5.421, 8.949], [2.305, 5.396, 9.085], [7.063, 0.884, 10.236], [13.674, 4.257, 11.049], [5.041, 9.88, 2.005], [1.644, 4.687, 0.575], [0.191, 9.915, 8.554]], "Se": [[1.36, 13.01, 8.473], [6.902, 9.746, 5.453], [4.23, 1.27, 13.067], [11.57, 13.21, 3.373], [7.443, 5.583, 6.099], [3.842, 1.132, 4.363], [8.75, 8.768, 1.784], [5.146, 7.328, 7.875], [13.289, 4.669, 7.607], [10.642, 13.625, 10.564], [11.649, 2.787, 4.528], [7.504, 1.962, 0.29], [10.305, 2.948, 11.876], [4.493, 9.723, 10.593], [7.076, 12.298, 0.432], [3.906, 6.527, 2.81], [4.756, 3.402, 1.83], [7.579, 5.523, 2.704], [3.476, 10.437, 6.963], [10.948, 9.781, 9.976], [1.651, 3.959, 3.82]]}}, "structure_relaxed_by_dft": {"cubic_cell_side_angstrom": 14.008, "positions_angstrom": {"As": [[9.014, 5.431, 10.929], [2.152, 0.004, 13.583], [8.337, 13.869, 13.207], [4.319, 6.245, 12.636], [9.805, 13.79, 8.238], [3.069, 12.686, 1.529], [4.604, 9.049, 5.447], [2.244, 2.73, 1.799], [11.5, 5.895, 6.2], [6.831, 0.989, 7.908], [6.007, 13.325, 10.722], [7.017, 9.656, 9.655], [9.605, 0.193, 2.357], [0.517, 6.88, 7.253], [5.081, 3.145, 4.29], [5.854, 5.929, 10.752], [11.089, 6.532, 2.785], [11.861, 10.645, 11.952], [3.539, 5.43, 7.938], [0.743, 1.318, 8.81], [10.779, 9.734, 1.086], [13.308, 11.919, 8.965], [8.412, 4.117, 4.398], [2.135, 10.808, 0.097], [3.522, 8.821, 8.896], [9.342, 8.027, 3.834], [9.491, 5.598, 1.118], [0.784, 2.474, 12.062], [12.328, 12.313, 6.674], [13.027, 8.493, 9.738], [1.617, 5.872, 2.617], [3.75, 10.661, 3.656], [11.841, 1.584, 10.404], [5.475, 0.965, 1.087], [13.007, 0.887, 3.878], [3.876, 8.09, 1.213], [13.324, 7.098, 4.995], [12.326, 3.75, 2.474], [0.181, 11.123, 2.917], [12.207, 9.19, 5.789], [6.719, 12.16, 5.79], [11.966, 4.395, 12.519], [7.476, 4.504, 8.047], [8.162, 12.089, 2.578], [9.987, 11.519, 7.208], [3.545, 0.949, 6.815]], "S": [[10.288, 13.663, 0.268], [7.91, 11.518, 10.242], [2.333, 12.135, 12.294], [2.275, 6.149, 6.1], [1.821, 9.519, 3.332], [2.248, 1.945, 10.419], [10.179, 9.497, 12.938], [8.925, 12.648, 5.495], [5.647, 7.542, 13.946], [13.208, 1.727, 1.777], [7.141, 2.234, 4.225], [11.732, 0.463, 7.215], [8.535, 2.612, 7.537], [10.983, 6.277, 11.625], [6.324, 12.874, 3.673], [7.649, 7.252, 11.427], [10.384, 3.508, 1.29], [5.098, 2.457, 7.489], [13.583, 9.132, 11.857], [1.422, 13.02, 3.041], [13.946, 11.11, 0.684], [13.324, 0.728, 11.897], [1.749, 2.314, 7.035], [10.871, 7.948, 7.131], [12.193, 7.896, 1.428], [5.607, 4.431, 12.458], [4.869, 13.159, 8.945], [10.734, 9.774, 4.167], [9.312, 5.695, 8.69], [2.199, 5.938, 9.512], [7.184, 1.177, 10.148], [13.565, 4.05, 10.912], [5.117, 9.754, 2.066], [1.624, 4.588, 0.687], [0.273, 9.927, 8.457]], "Se": [[1.368, 13.042, 8.302], [6.932, 9.763, 5.538], [4.181, 1.207, 13.051], [11.477, 13.072, 3.407], [7.168, 5.575, 5.871], [3.824, 1.095, 4.374], [8.659, 8.769, 1.655], [5.202, 7.407, 7.979], [13.091, 4.973, 7.72], [10.6, 13.523, 10.515], [11.61, 2.74, 4.56], [7.518, 1.907, 0.283], [10.316, 2.721, 11.894], [4.886, 9.952, 10.602], [7.009, 12.255, 0.428], [3.952, 6.421, 2.973], [4.758, 3.297, 1.811], [7.531, 5.426, 2.549], [3.533, 10.439, 7.044], [10.993, 9.824, 9.815], [1.773, 3.819, 3.906]]}}, "run_times": ["melt and quench on a learned NEP in LAMMPS, and an anneal on PET-MAD-S 1.6, 6 runs (98 to 102 atoms): 1,159 to 1,273 s each on 4 vCPUs (AMD EPYC).", "r²SCAN+rVV10 relaxation in VASP, 6 runs (98 to 102 atoms): 500 to 2,046 s each on 16 vCPUs (AMD EPYC).", "r²SCAN response to a field in VASP, 4 runs (98 to 102 atoms): 1,562 to 3,078 s each on 16 vCPUs (AMD EPYC).", "r²SCAN+rVV10 force constants in VASP, 4 runs (98 to 102 atoms): 478 to 839 s each on 16 vCPUs (AMD EPYC, Intel Xeon).", "r²SCAN+rVV10 elastic constants in VASP, 6 runs (98 to 102 atoms): 805 to 995 s each on 16 vCPUs (AMD EPYC).", "HSE06 levels in VASP, 4 runs (98 to 102 atoms): 187 to 230 s each on 16 vCPUs (AMD EPYC).", "r²SCAN optical spectrum in VASP, 4 runs (98 to 102 atoms): 520 to 703 s each on 16 vCPUs (AMD EPYC)."]}